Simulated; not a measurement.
{"formula": "Ti3Zn3C", "space_group": "Fd-3m", "property": "a calculation that gave no result", "of": {"calculation": "magnetocrystalline anisotropy", "settings": {"functional": "r2SCAN", "self-consistent": false}}, "method": {"name": "magnetocrystalline anisotropy, for the crystal as relaxed in r²SCAN", "program": "dft"}, "caution": "The crystal's structure or ground state is in some doubt; see the notes after the results.", "structure": {"origin_choice": 2, "cell": {"a": 11.499}, "sites": [["Ti", "48f", 0.4417, 0.125, 0.125], ["Zn", "16c", 0, 0, 0], ["Zn", "32e", 0.2088, 0.2088, 0.2088], ["C", "16d", 0.5, 0.5, 0.5]], "relaxed_in": "r²SCAN", "starting_structure": "a calculated one from the Materials Project"}, "ground_state": {"method": "r²SCAN", "program": "dft", "energy_above_hull_meV_per_atom": 0, "magnetic_order": "ferromagnetic"}, "notes_on_the_results": {"notes": ["No orbital moments are given, since the spins' response to spin–orbit coupling could not be solved. By its cubic symmetry the crystal has no anisotropy of second order.", "The remaining notes are on the crystal's structure and ground state.", "DFT often gives a metal weak moments that the real one lacks, so this one's may not be real."]}, "run_times": {"this_calculation": ["r²SCAN single point with force-theorem magnetic anisotropy, stopped by an error (28 atoms, 5×5×5 k-mesh, spin-polarised): 55 s on 16 vCPUs (AMD EPYC)."]}}